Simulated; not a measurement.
{"formula": "Sc4Au3Sn", "space_group": "R-3m", "property": "Mössbauer parameters", "of": {"nucleus": "119Sn"}, "method": {"name": "r²SCAN", "program": "dft", "known_error": "In our tests its isomer shifts missed 27 measured ones by 0.12 mm/s on average, and its splittings were typically a quarter off, and too large for tin(II)."}, "notes": ["The parameters are for atoms at rest. Velocities are for the γ ray of 23.87 keV. The splitting has the sign of eQVzz, for the excited level's tabulated quadrupole moment Q of −132 mb (Stone, IAEA, INDC(NDS)-0833, 2021).", "The isomer shift is against CaSnO₃ or SnO₂, from the density at the nucleus by a straight line that is fitted to the measured shifts of 27 sites. How well it ranks similar crystals hasn't been tested.", "Spin–orbit coupling is left out, which can move the gradients at and beside Au and Sn. In our tests it moved some heavy elements' by next to nothing, and Bi's in Bi₂Se₃ by over half."], "structure": {"cell": {"a": 4.808, "c": 24.451}, "sites": [["Sc", "6c", 0, 0, 0.1206], ["Sc", "6c", 0, 0, 0.3732], ["Au", "3a", 0, 0, 0], ["Au", "6c", 0, 0, 0.2594], ["Sn", "3b", 0, 0, 0.5]], "relaxed_in": "r²SCAN", "starting_structure": "a calculated one from the Alexandria database"}, "values": {"sites": {"Sn": {"isomer_shift_mm_per_s": 1.86, "quadrupole_splitting_mm_per_s": -0.34, "Vzz_1e21_V_per_m2": 4.09, "asymmetry": 0, "Vzz_axis": "along c (towards a neighbouring Sc)"}}}, "ground_state": {"method": "r²SCAN", "program": "dft", "energy_above_hull_meV_per_atom": 50, "magnetic_order": "none"}, "notes_on_the_results": {"notes": ["By Löwdin's projections, Sn's valence shell holds 1.47 s and 3.61 p electrons, of which the p orbital along the axis of Vzz holds 1.18 electrons, and the two across it 1.22 each on average. These counts move charge from anions to cations, so they compare only between sites with like neighbours, and to about 0.03 electron. In our tests an imbalance of under 0.2 electron followed the gradient poorly. In a few test crystals an s electron was worth about +3.6 mm/s of shift, and a p electron −0.4."]}, "run_times": {"this_property": ["r²SCAN single point with electric field gradients, 2 runs (8 atoms): 8 s (1,323 k-points) and 18 s (2,916 k-points) on 16 vCPUs (AMD EPYC).", "r²SCAN single point (8 atoms, 500 k-points): 22 s on 4 vCPUs (AMD EPYC).", "Together these used 8.4 vCPU-minutes."]}}